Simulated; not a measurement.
{"formula": "SrPuRuO6", "space_group": "P-31c", "property": "magnetic ground state among collinear orders", "method": {"name": "r²SCAN", "program": "dft", "known_error": "On compounds of Ce, Yb and the actinides in our tests, it told rightly whether a magnet has a net moment or is an antiferromagnet in 29 of 41, and gave moments to 30 of 43 that have no magnetic order."}, "notes": ["The moments are spins alone, and a site's is that within a sphere whose radius is about 0.4 of its atom's shortest bond. That holds only a third to three quarters of a 4d or 5d ion's spin.", "The values with spin–orbit coupling rest on a further run, with no atom moved and the spins started along c. All the others leave it out. A small change in an actinide's spin doesn't show that the coupling matters little.", "A partly filled 5f shell has several states in r²SCAN, and a calculation can end in one that is up to 0.1 eV per atom above the lowest, with another gap and another ranking of the magnetic orders.", "The moments on plutonium are the spins alone, without the orbital moment, which opposes the spin and is usually as large or larger. The real moments on plutonium, and their order, may be quite different, or they may vanish.", "The fillings of the 5f orbitals in these states weren't compared, so some of the difference between them may not be a coupling of the spins.", "r²SCAN puts the filled 5f levels of plutonium too high and the empty ones too low, so the real gap may be much wider than r²SCAN's, as it was by 1.5 to 2 eV in our tests of three dioxides.", "With spin–orbit coupling a gap in r²SCAN is usually too narrow, so it needn't be nearer the real one than the gap without.", "The magnetic orders were compared without spin–orbit coupling, which is strong on Ru, and can change which is lowest."], "caution": "Some of these results are doubtful; see the notes after them.", "structure": {"cell": {"a": 5.441, "c": 10.562}, "sites": [["Sr", "2b", 0, 0, 0], ["Pu", "2c", "1/3", "2/3", 0.25], ["Ru", "2d", "2/3", "1/3", 0.25], ["O", "12i", 0.0235, 0.3801, 0.6467]], "relaxed_in": "r²SCAN", "starting_structure": "a calculated one from the Alexandria database"}, "values": {"magnetic_order": "antiferromagnetic", "kind_of_order_is_decided_in_this_method": true, "net_moment_μB_per_formula_unit": 0.0, "site_moments_μB": {"Pu": [2.68, -2.68], "Ru": [1.5, -1.5], "O": [0.15, -0.15, 0.08, -0.08]}, "with_spin_orbit": {"sizes_of_spin_moments_μB": {"Pu": 2.5, "Ru": 1.49, "O": 0.13}}, "without_it_on_the_same_k_points": {"sizes_of_spin_moments_μB": {"Pu": 2.68, "Ru": 1.5, "O": 0.13}}, "list_of_orders": [{"order": "the ground state's order (spins opposed in 2/3 of the Pu–Ru pairs at 3.15 Å and half at 5.27 Å)", "energy_meV_per_magnetic_atom": -71}, {"order": "spins opposed in 1/3 of the Pu–Ru pairs at 3.15 Å and none at 5.27 Å", "energy_meV_per_magnetic_atom": -68}, {"order": "spins opposed in 1/3 of the Pu–Ru pairs at 3.15 Å and half at 5.27 Å", "energy_meV_per_magnetic_atom": -68}, {"order": "spins opposed in 1/3 of the Pu–Ru pairs at 3.15 Å and all at 5.27 Å", "energy_meV_per_magnetic_atom": -68}, {"order": "parallel spins", "energy_meV_per_magnetic_atom": 0}, {"order": "spins opposed in all of the Pu–Ru pairs at 3.15 Å and none at 5.27 Å", "energy_meV_per_magnetic_atom": 29}, {"order": "Pu opposed to Ru (spins opposed in all of the Pu–Ru pairs at 3.15 Å and all at 5.27 Å)", "energy_meV_per_magnetic_atom": 127}]}, "ground_state": {"method": "r²SCAN", "program": "dft", "energy_above_hull_meV_per_atom": 70}, "notes_on_the_results": {"notes": ["By their coarse meshes of k-points, the list's energies can be several meV off.", "Spins are opposed in 2/3 of the Pu–Ru pairs at 3.14 Å.", "This is the lowest state found from 15 collinear starts. The list's distances and energies, per Pu or Ru atom, are from rougher runs with fewer k-points, on the structure relaxed from parallel spins. With the two compared states relaxed and with the full k-points, this state lies 74 meV per Pu or Ru atom below parallel spins. The list leaves out further states, from −65 up. In the list, the state at +127 is a metal.", "In its magnetic order, a distortion shifts atoms by up to 0.02 Å, which is averaged out in the structure that is given.", "The ground state's band edges weren't searched for again with spin–orbit coupling, so its gap with that may be too wide."]}}